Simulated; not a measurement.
{"formula": "Ca3SiO5", "space_group": "R3m", "property": "second-order optical susceptibility", "method": {"name": "r²SCAN perturbation theory to third order, for the electrons at low frequency with the ions held", "program": "The DFT code, with our own scripts for the figures over directions", "known_error": "In our tests on 17 crystals with gaps over 1.5 eV in r²SCAN, a main entry was typically 15% from the one measured with infrared light and at worst 3 times it, in NaNO₂, and small entries were far rougher."}, "notes": ["The response has local fields but no excitons, and keeps r²SCAN's own gap, which is about 4.3 eV on its k-mesh, though a mesh can miss the band edges.", "d is half of χ⁽²⁾, in Voigt's notation with x along a and z along c. Symmetry, and Kleinman's at low frequency, gives the entries that aren't listed, and all change sign in the inverted crystal.", "A powder's d is Kurtz and Perry's root mean square over orientations, which ignores phase matching. The largest d is a size, without its sign.", "The remaining notes are on the crystal's structure and ground state.", "The gap in r²SCAN is typically 20 to 30% too narrow, by our tests."], "values": {"powder_d_pm_per_V": 0.29, "largest_d_with_pump_and_harmonic_polarised_alike_pm_per_V": 0.39, "light_polarised_for_that_d": "at θ = 69° from z and φ = 30° from x", "d_pm_per_V": {"d33": -0.38, "d22": -0.25, "d31": 0.22}, "refractive_indices_for_light_polarised": {"across c": 1.763, "along c": 1.746}, "miller_ratio_pm_per_V": 0.032}, "measured": ["Measured: refractive index 1.722 (hexagonal, at 589 nm, in the basal plane).", "Measured: refractive index 1.718 (hatrurite, at 589 nm, along c).", "Measured: refractive index 1.723 (hatrurite, at 589 nm, in the basal plane)."], "structure": {"cell": {"a": 7.028, "c": 25.458}, "sites": [["Ca", "9b", 0.158, 0.842, 0], ["Ca", "9b", 0.1745, 0.8255, 0.5463], ["Ca", "9b", 0.1749, 0.8251, 0.7792], ["Si", "3a", 0, 0, 0.2274], ["Si", "3a", 0, 0, 0.4492], ["Si", "3a", 0, 0, 0.6608], ["O", "3a", 0, 0, 0.0657], ["O", "3a", 0, 0, 0.291], ["O", "3a", 0, 0, 0.3862], ["O", "3a", 0, 0, 0.5955], ["O", "3a", 0, 0, 0.8141], ["O", "3a", 0, 0, 0.9413], ["O", "9b", 0.1256, 0.8744, 0.6833], ["O", "9b", 0.2061, 0.7939, 0.8748], ["O", "9b", 0.2084, 0.7916, 0.1393]], "relaxed_in": "r²SCAN", "starting_structure": "a calculated one from the Materials Project"}, "ground_state": {"method": "r²SCAN", "program": "dft", "energy_above_hull_meV_per_atom": 60, "magnetic_order": "none"}, "notes_on_the_results": {"notes": ["Miller's ratio is the powder's d over the cube of the mean linear susceptibility. The run bounds its own numerical error at 0.01 pm/V in an entry of d.", "The remaining notes are on the crystal's structure and ground state.", "Another structure of this formula, one from the Materials Project in space group P-1, lies 44 meV per atom below the crystal."]}, "run_times": {"this_property": ["r²SCAN DFPT Raman tensors and χ⁽²⁾ with their ground state (27 atoms, 3×3×3 k-mesh, 4×4×4 k-mesh for the field's response in a reduced basis): 21 min on 16 vCPUs (AMD EPYC)."]}}